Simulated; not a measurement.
{"formula": "K3H2I3", "space_group": "C2/m", "property": "refractive index and optical absorption", "method": {"name": "r²SCAN+rVV10 by independent particles, moved to HSE06's gap, without excitons, local fields, phonons or spin–orbit coupling", "program": "dft", "known_error": "In our tests on 54 crystals with direct gaps over 1.2 eV, it missed the refractive index measured below the gap by 3% on average, while Abbe numbers were about a quarter too high, and absorption near the edge was often only half the measured."}, "notes": ["The onsets rest on HSE06's gap, which is too narrow in such halides, and leave out excitons, which lower a real edge and so take back part of that error. In our tests on five, that gap lay from 1.5 eV under the measured edge of absorption to 0.3 above it.", "The remaining notes are on the crystal's structure and ground state.", "The gap in r²SCAN+rVV10 is typically 20 to 30% too narrow, by our tests.", "With spin–orbit coupling a gap in r²SCAN+rVV10 is usually too narrow, so it needn't be nearer the real one than the gap without."], "caution": "Some of these results are doubtful; see the notes after them.", "structure": {"cell": {"a": 6.993, "b": 6.95, "c": 12.309, "beta": 100.87}, "sites": [["K", "2a", 0, 0, 0], ["K", "4i", 0.4021, 0, 0.713], ["H", "4i", 0.4491, 0, 0.4834], ["I", "2b", 0, 0.5, 0], ["I", "4i", 0.0952, 0, 0.2921]], "relaxed_in": "r²SCAN+rVV10", "starting_structure": "a calculated one from the Alexandria database"}, "values": {"refractive_index_at_long_wavelengths": 1.67, "electronic_permittivity": 2.78, "refractive_index_at_589_nm": 1.7, "refractive_index_at_589_nm_by_polarisation": {"at 18° from c": 1.69, "along b": 1.7, "at 29° from a": 1.72}, "birefringence_at_long_wavelengths": 0.028, "birefringence_at_589_nm": 0.03, "abbe_number": 27, "onset_of_direct_absorption_at_1_per_μm_eV": 5.34, "onset_above_band_gap_eV": 0.04, "onset_of_direct_absorption_at_10_per_μm_eV": 5.69, "direct_absorption_at_589_nm_per_μm": 0, "efficiency_of_an_ideal_solar_cell_0.5_μm_thick_by_direct_absorption_percent": 0.0}, "ground_state": {"method": "r²SCAN+rVV10", "program": "dft", "energy_above_hull_meV_per_atom": 38, "magnetic_order": "none"}, "notes_on_the_results": {"notes": ["Every transition is moved up by 0.47 eV, which makes the least direct gap 5.33 eV, as in HSE06. The band gap in HSE06 is 5.30 eV, and without phonons nothing is absorbed between the two.", "The transition across r²SCAN+rVV10's least direct gap, at Γ, is allowed: its Kane energy 2|p|²/m is 5.38 eV, as a mean over polarisations. That is summed over the 2 transitions within about 0.03 eV of the lowest. Another strong transition lies only 0.12 eV higher, and isn't counted.", "The polarisations' onsets lie close together: their spread, from where one reaches 1 per μm to where all do, is 0.05 eV.", "Up to 12 eV, the mean ε₂, smoothed by 0.1 eV, has peaks of 4.4 at 6.4 eV, 4.7 at 7.2 eV and 4.3 at 8.9 eV.", "Spin–orbit coupling, which is left out, narrows the least direct gap by 0.33 eV, and may move the onsets by as much.", "The remaining notes are on the crystal's structure and ground state.", "The crystal's relaxation began in space group P-1 with 8 atoms in the primitive cell, and ended within 0.03 Å of the higher symmetry of space group C2/m."]}, "run_times": {"this_property": ["HSE06 single point with band energies (8 atoms, 24 k-points, bands at 4 k-points): 6 s on 16 vCPUs (AMD EPYC).", "r²SCAN+rVV10 single point with independent-particle optics (8 atoms, 60 k-points, 30-point k-mesh for the optics, 91 bands, k·p interpolation between the k-points): 59 s on 4 vCPUs (Intel Xeon).", "r²SCAN+rVV10 single point with independent-particle optics (8 atoms, 60 k-points, 1 k-point for the optics, 27 empty bands): 46 s on 4 vCPUs (Intel Xeon).", "Together these used 8.6 vCPU-minutes."]}}